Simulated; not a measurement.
{"formula": "Rb2PbO3", "space_group": "Pnma", "property": "point defect", "of": {"defect": "Sb on Pb's site"}, "method": {"name": "r²SCAN supercell at one k-point, searched from several starting structures in PBEsol, relaxed in VASP, given its energies by single points in our DFT code, corrected for its size, and set against HSE06's band edges", "program": "VASP 6.6.1 for the supercells' structures, with our DFT code for their energies, our DFT code for the band edges and the permittivity, and pydefect 0.10.1 for the correction", "known_error": "Twenty donors' levels were 0.15 eV from measured ones on average, but the seven deeper than 0.1 eV were 0.4 off and the worst 1.4; formation energies were 0.5 eV off for Schottky and Frenkel pairs, nearly all in halides, and a like calculation of neutral oxygen vacancies was 0.8 eV off. All those tests but the oxygen vacancies' had VASP's energies for the supercells, and not our DFT code's. The cells weren't relaxed again in our DFT code, which would usually change the energies only slightly."}, "notes": ["Charges from +1 to −1 were calculated, in a supercell of 48 atoms whose images lie 9.6 Å apart. There, at one mean-value k-point, away from Γ, VASP relaxed ten defect structures with PBEsol, and then, with r²SCAN, the best at each charge that the defect held. A relaxation stops, often at its first step in the second functional, once it is predicted to gain under 4 meV more in the first or 8 meV in the second, and that gain is counted. One that runs out of steps may have up to 50 meV left. The size correction (after Kumagai and Oba) uses a static permittivity of 7.5 to 12.8 by axis.", "Only the nearest neighbours are listed, so longer bonds may be left out. In such a compound of Pb, HSE06's gap may be too wide as well as too narrow, and the levels' depths err with it. The edges' error also passes into the formation energies of charged states, and of those with a shallow or localised carrier.", "The remaining notes are on the crystal's structure and ground state.", "The gap in r²SCAN is typically 20 to 30% too narrow, by our tests."], "caution": "Some of these results are doubtful; see the notes after them.", "structure": {"cell": {"a": 6.061, "b": 10.911, "c": 7.392}, "sites": [["Rb", "8d", 0.2346, 0.087, 0.1076], ["Pb", "4c", 0.2657, 0.25, 0.6571], ["O", "4c", 0.3376, 0.25, 0.3885], ["O", "8d", 0.0068, 0.1201, 0.7289]], "relaxed_in": "r²SCAN", "starting_structure": "a measured one from the Crystallography Open Database"}, "values": {"host_band_gap_eV": 2.74, "stable_charges": [1, 0], "further_charges_may_be_stable": true, "transition_levels": [{"charges": "+1/0", "above_valence_band_eV": null, "below_conduction_band_eV": null}], "formation_energy_with_fermi_level_at_valence_band_top_eV": {"+1": -1.56, "0": null}, "formation_energy_with_fermi_level_in_mid_gap_eV": -0.2, "growth_for_these_energies": {"favours_the_defect": "most", "chemical_potentials_from_elements_at_0_K_eV": {"Sb": -4.47, "Pb": -1.67}, "in_equilibrium_with": ["O₂ gas at 1000 K and 1 bar", "solid Rb₂Pb₂O₃ from the Materials Project", "solid Rb₃SbO₄ from Alexandria"]}}, "ground_state": {"method": "r²SCAN", "program": "our DFT code", "energy_above_hull_meV_per_atom": 0, "magnetic_order": "none"}, "notes_on_the_results": {"notes": ["Aligned by the mean electrostatic potential, HSE06's valence-band top lies 0.64 eV below r²SCAN's, and its conduction-band bottom 0.24 eV above r²SCAN's, whose gap is 1.85 eV with the supercell's settings. These values leave out spin–orbit coupling, which hardly changes the ground state's gap. Unless it is said below, a deep level stays put while those edges move, so its depth changes by that edge's shift.", "The formation energies and levels are from single points in our DFT code with r²SCAN, at the same k-point, on the structures that VASP relaxed: the perfect cell's and the defect's at charges of +1, 0 and −1. The elements' energies are our DFT code's too, as the chemical potentials are. The structures, the spins, the orbitals that decide which states count, the trapped electron's binding and the band masses are VASP's. So are r²SCAN's own gap and band edges above.", "The level (+1/0) isn't settled: at a charge of 0, the search for a trapped electron found only one that has at most a quarter of its orbital on any one atom, and whose depth this method can't give. Such a carrier can still be a small polaron that one atom shares with its neighbours. By r²SCAN or r²SCAN+rVV10, with the self-interaction taken out, most that we examined had over two thirds of their orbital on seven atoms. It isn't known whether the defect can turn negative.", "At a charge of +1, it has 5 O at 1.88 to 2.01 Å, where Pb had 5 O at 2.03 to 2.20 Å.", "At a charge of −1 the extra electrons spread widely from each of the search's usual starting structures that settled in PBEsol, whose conduction band lies too low. So four distorted starting structures were relaxed again at a k-point where that band lies 0.46 eV higher. None gave a settled structure with those electrons localised in the gap. A DX centre isn't ruled out.", "These further numbers aren't settled. A state at a charge of 0 isn't counted, since a carrier might trap itself more deeply. If it is counted, then by r²SCAN's own states, at +1, 0 and −1, (+1/0) lies 0.03 eV below the conduction-band bottom. A carrier in a wide orbital is counted from its band edge there, and moves with it from r²SCAN to HSE06. The energy of an electron in a wide orbital depends on the cell. At its one k-point, the perfect crystal's lowest empty level lies 0.38 eV above the conduction-band bottom. At a charge of 0 the search for a trapped electron found one that is bound by 0.87 eV, but only 24% of it lies on its leading atom. The distortion that traps the electron costs 0.84 eV, so that its light would peak at 1.03 eV.", "These numbers aren't settled, and are only for information. With the Fermi level at the valence-band top, the formation energy came out at 1.09 eV or less at a charge of 0. A bound isn't a run's energy, but that of the next charge with a weakly bound carrier added.", "With the Fermi level at the valence-band top, the formation energy is 4.28 eV at a charge of −1. By these runs that charge is never stable, and in a larger cell the defect may not keep it.", "O₂ is taken as no richer than at 1000 K and 1 bar, and all else is at 0 K. With the Fermi level less than 1.56 eV above the valence-band top its energy is below zero, so it would form until it had pushed the Fermi level back."]}, "run_times": {"this_property": ["Our DFT code, r²SCAN single point (24 atoms, 24 k-points): 15 s on 4 vCPUs (Intel Xeon).", "Our DFT code, HSE06 single point with band energies (24 atoms, 24 k-points, bands at 1 k-point): 97 s on 16 vCPUs (AMD EPYC).", "Our DFT code, r²SCAN single point with band energies (24 atoms, 54 k-points, bands at 4 k-points): 31 s on 4 vCPUs (Intel Xeon).", "Our DFT code, r²SCAN DFPT Γ-point phonons, permittivity and Born charges with their ground state (24 atoms, 36 k-points, further k-points of its own for the field's response): 3.9 min on 16 vCPUs (Intel Xeon).", "pydefect, finite-size charge corrections, 14 runs: 2 to 6 s each on 4 vCPUs, summing to 52 s.", "Our DFT code, r²SCAN single point, 4 runs (48 atoms, 1 k-point): from 16 s to 40 s (spin-polarised) on 4 vCPUs (Intel Xeon), summing to 1.7 min.", "Its runs, timed or not, include those on the perfect crystal, and any on an element, but not those behind its hull of competing phases."]}}